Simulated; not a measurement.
{"formula": "NaCoNbSe3", "space_group": "P2_1/m", "property": "magnetic ground state among collinear orders", "method": {"name": "r²SCAN", "program": "dft", "known_error": "On insulators without a U in our tests, it told rightly whether a magnet has a net moment or is an antiferromagnet in 124 of 135, missed measured ordered moments by 0.4 μB on average, and gave an order to 9 of 22 that really have none. Its competing phases and elements may have used any of our builds. Put on one zero, their energies agreed within 0.13 meV per atom in nine of ten, but about one magnetic run in fifty ended in another state."}, "notes": ["The moments are spins alone, and a site's is that within a sphere whose radius is about 0.4 of its atom's shortest bond.", "A label such as Se2 counts that element's sites, in the structure's order.", "r²SCAN's large moments can open a gap in a chalcogenide or pnictide of Fe, Co or Ni that is really a metal, as FeSe is, though a real gap may also be over twice as wide.", "r²SCAN puts the magnetic metals Cr, Fe and Co too low in energy beside many of their compounds, so this crystal's energy above the hull may be too high."], "caution": "Some of these results are doubtful; see the notes after them.", "structure": {"cell": {"a": 7.792, "b": 3.637, "c": 9.474, "beta": 110.8}, "sites": [["Na", "2e", 0.2379, 0.25, 0.2176], ["Co", "2e", 0.4156, 0.25, 0.8953], ["Nb", "2e", 0.7936, 0.25, 0.3193], ["Se", "2e", 0.4262, 0.25, 0.6496], ["Se", "2e", 0.7481, 0.25, 0.0396], ["Se", "2e", 0.937, 0.25, 0.6298]], "relaxed_in": "r²SCAN", "starting_structure": "a calculated one from the Alexandria database"}, "values": {"magnetic_order": "antiferromagnetic", "kind_of_order_is_decided_in_this_method": true, "net_moment_μB_per_formula_unit": 0.0, "site_moments_μB": {"Co": [1.68, -1.68], "Nb": [0.49, -0.49], "Se2": [0.07, -0.07]}, "list_of_orders": [{"order": "the ground state's order (spins opposed in none of the Co–Co pairs at 2.66 Å, all at 7.64 Å and all at 8.19 Å)", "energy_meV_per_magnetic_atom": -4.6}, {"order": "spins opposed in none of the Co–Co pairs at 2.66 Å, none at 7.64 Å and all at 8.19 Å", "energy_meV_per_magnetic_atom": -2.3}, {"order": "spins opposed in none of the Co–Co pairs at 2.66 Å, all at 7.64 Å and none at 8.19 Å", "energy_meV_per_magnetic_atom": -0.2}, {"order": "parallel spins on Co with Nb opposed", "energy_meV_per_magnetic_atom": 0}, {"order": "spins opposed in all of the Co–Co pairs at 2.66 Å, none at 7.64 Å and all at 8.19 Å", "energy_meV_per_magnetic_atom": 114}]}, "ground_state": {"method": "r²SCAN", "program": "dft", "energy_above_hull_meV_per_atom": 17}, "notes_on_the_results": {"notes": ["By their coarse meshes of k-points, the list's energies can be several meV off.", "Spins are parallel out to 7.27 Å, and opposed in all of the Co–Co pairs at 7.64 Å and in all at 7.79 Å. The spins form (102) layers 1.4 to 1.9 Å apart, two up and two down.", "This is the lowest state found from 17 collinear starts. The list's distances and energies, per Co, are from rougher runs with fewer k-points, on the structure relaxed from parallel spins. With the two compared states relaxed and with the full k-points, this state lies 4.8 meV per Co below the state whose large Co spins are parallel. The list leaves out further states, from +22 up."]}}